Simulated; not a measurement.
{"formula": "Cu12Mo3O16(SO4)5", "space_group": "Pm", "property": "Bader charges", "method": {"name": "r²SCAN+U (U = 3 eV on Cu and 2.7 eV on Mo), with Bader's analysis of the density", "program": "our DFT code", "known_error": "In our tests on over 100 crystals, our DFT code's and VASP's mean charges of an element differed by 0.01 e in the median, and by about 0.3 e at most, in perchlorates, where our DFT code's match a calculation with all the electrons."}, "notes": ["Sites are numbered by element in the order of the structure's list, and are given only where an element's atoms differ by 0.05 e or more.", "A Bader charge is not an oxidation state: in a salt it's usually smaller, and in an alloy it also counts how the atoms share the space.", "Our own script averages the atoms' charges, and gives any maximum of the density on a bond between two like atoms of a non-metal or metalloid to those atoms.", "The remaining notes are on the crystal's structure and ground state.", "In our tests on ten oxides and oxychlorides of divalent Cu, the gap in r²SCAN with a U missed measured ones by 0.4 eV on average, and was from 1.0 too narrow to 0.4 too wide.", "r²SCAN+U can choose the wrong magnetic order, or give one to a crystal that really has none."], "caution": "The crystal's structure or ground state is in some doubt; see the notes after the results.", "structure": {"cell": {"a": 7.398, "b": 6.786, "c": 13.426, "beta": 90.19}, "sites": [["Cu", "1a", 0, 0, 0], ["Cu", "1a", 0.1404, 0, 0.2146], ["Cu", "1a", 0.4694, 0, 0.8302], ["Cu", "1a", 0.6437, 0, 0.6175], ["Cu", "1b", 0.1574, 0.5, 0.5068], ["Cu", "1b", 0.4689, 0.5, 0.1158], ["Cu", "1b", 0.6633, 0.5, 0.3289], ["Cu", "1b", 0.9917, 0.5, 0.7277], ["Cu", "2c", 0.3173, 0.2507, 0.6676], ["Cu", "2c", 0.8146, 0.2546, 0.1577], ["Mo", "1a", 0.0608, 0, 0.4748], ["Mo", "1a", 0.5598, 0, 0.3577], ["Mo", "1b", 0.5657, 0.5, 0.8618], ["S", "1a", 0.4854, 0, 0.0703], ["S", "1a", 0.9883, 0, 0.7642], ["S", "1b", 0.0759, 0.5, 0.9755], ["S", "1b", 0.1417, 0.5, 0.2605], ["S", "1b", 0.6519, 0.5, 0.5726], ["O", "1a", 0.0106, 0, 0.3485], ["O", "1a", 0.0682, 0, 0.8655], ["O", "1a", 0.2855, 0, 0.0751], ["O", "1a", 0.3523, 0, 0.2931], ["O", "1a", 0.4215, 0, 0.6898], ["O", "1a", 0.5104, 0, 0.4839], ["O", "1a", 0.5527, 0, 0.9672], ["O", "1a", 0.7896, 0, 0.7636], ["O", "1a", 0.8551, 0, 0.5395], ["O", "1a", 0.923, 0, 0.1329], ["O", "1b", 0.0875, 0.5, 0.3657], ["O", "1b", 0.12, 0.5, 0.8691], ["O", "1b", 0.2095, 0.5, 0.6488], ["O", "1b", 0.246, 0.5, 0.0331], ["O", "1b", 0.3413, 0.5, 0.2498], ["O", "1b", 0.5881, 0.5, 0.4685], ["O", "1b", 0.603, 0.5, 0.9899], ["O", "1b", 0.7041, 0.5, 0.1875], ["O", "1b", 0.7747, 0.5, 0.8008], ["O", "1b", 0.8505, 0.5, 0.5806], ["O", "2c", 0.0555, 0.1774, 0.7114], ["O", "2c", 0.0672, 0.3225, 0.211], ["O", "2c", 0.1847, 0.217, 0.5077], ["O", "2c", 0.4446, 0.2833, 0.8266], ["O", "2c", 0.5553, 0.1765, 0.1225], ["O", "2c", 0.5786, 0.3233, 0.6241], ["O", "2c", 0.6845, 0.2165, 0.3268], ["O", "2c", 0.9669, 0.321, 0.0023]], "relaxed_in": "r²SCAN+U (U = 3 eV on Cu and 2.7 eV on Mo)", "starting_structure": "a calculated one from the Materials Project"}, "values": {"mean_charges_e": {"Cu": 1.33, "Mo": 2.79, "S": 4.09, "O": -1.24}, "charges_of_unlike_sites_e": {"Cu1": 1.33, "Cu2": 1.36, "Cu3": 1.3, "Cu4": 1.36, "Cu5": 1.31, "Cu6": 1.36, "Cu7": 1.3, "Cu8": 1.37, "Cu9": 1.3, "Cu10": 1.31, "O1": -0.97, "O2": -1.39, "O3": -1.39, "O4": -1.05, "O5": -1.12, "O6": -0.97, "O7": -1.4, "O8": -1.4, "O9": -1.04, "O10": -1.14, "O11": -1.4, "O12": -1.39, "O13": -1.12, "O14": -1.42, "O15": -1.38, "O16": -1.4, "O17": -0.98, "O18": -1.1, "O19": -1.03, "O20": -1.4, "O21": -1.39, "O22": -1.39, "O23": -1.06, "O24": -1.06, "O25": -1.39, "O26": -1.39, "O27": -1.06, "O28": -1.38}, "mean_basin_volumes_Å3": {"Cu": 9.9, "Mo": 10.8, "S": 3.5, "O": 14.0}}, "ground_state": {"method": "r²SCAN+U", "program": "our DFT code", "energy_above_hull_meV_per_atom": 10, "magnetic_order": "ferrimagnetic", "kind_of_order_is_decided_in_this_method": false}, "notes_on_the_results": {"notes": ["The remaining notes are on the crystal's structure and ground state.", "The magnetic order is undecided, since the lowest states are too close to rank with confidence. Its opposed Cu moments are equal, as in an antiferromagnet, and it counts as ferrimagnetic only because no symmetry relates their sites."]}, "run_times": {"this_property": ["Our DFT code, r²SCAN+U single point with Bader charges (56 atoms, 60 k-points, spin-polarised): 7.2 min on 16 vCPUs (AMD EPYC)."]}}